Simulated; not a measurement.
{"formula": "Ca2CrRuO6", "space_group": "P2_1/c", "property": "band gap and magnetic moments under pressure", "method": {"name": "r²SCAN+U (U = 1 eV on Cr), from cells of slightly less and more volume with the shape and atoms relaxed, at 0 K", "program": "dft", "known_error": "In our tests of r²SCAN on nine mostly stiff crystals without moments, the gap's dE/d ln V was on average 1.0 eV from the measured one and its dE/dP 7 meV per GPa, though a soft crystal's error per GPa can be many times that, and those tests say nothing of a magnet's slopes."}, "notes": ["The remaining notes are on the crystal's structure and ground state.", "r²SCAN+U can choose the wrong magnetic order, or give one to a crystal that really has none."], "caution": "The crystal's structure or ground state is in some doubt; see the notes after the results.", "structure": {"cell": {"a": 5.335, "b": 5.446, "c": 9.281, "beta": 125.05}, "sites": [["Ca", "4e", 0.2384, 0.0493, 0.7493], ["Cr", "2a", 0, 0, 0], ["Ru", "2d", 0.5, 0, 0.5], ["O", "4e", 0.1632, 0.2055, 0.4578], ["O", "4e", 0.2534, 0.7079, 0.4567], ["O", "4e", 0.3333, 0.0201, 0.2508]], "relaxed_in": "r²SCAN+U (U = 1 eV on Cr)", "starting_structure": "a calculated one from the Alexandria database"}, "values": {"gap_slope_with_pressure_meV_per_GPa": -7.6, "gap_slope_with_log_volume_eV": 1.41, "least_direct_gap_slope_with_log_volume_eV": 1.4, "log_moment_slope_with_log_volume": 0.47, "hydrostatic_bulk_modulus_GPa": 185}, "ground_state": {"method": "r²SCAN+U", "program": "dft", "energy_above_hull_meV_per_atom": 0, "band_gap_eV": 0.9, "magnetic_order": "ferrimagnetic"}, "notes_on_the_results": {"notes": ["With 2% less and more volume (steps of 0.02 in ln V), and the shape and atoms relaxed, in the same magnetic order, the pressure changes by +3.86 and −3.53 GPa, which is a bulk modulus of 185 GPa. Each 1% of volume changes a by 0.34%, b by 0.33% and c by 0.34%, and the angles too.", "The r²SCAN+U gap changes by −28 meV when squeezed and by +28 meV when stretched, so dE/d ln V is 1.41 eV and dE/dP is −7.6 meV per GPa.", "The least direct gap changes by −28 meV when squeezed and by +28 meV when stretched, so its dE/d ln V is 1.40 eV and its dE/dP is −7.6 meV per GPa.", "The integral of the spin density's size, which is 0.55 μB per atom, changes by −0.95% when squeezed and by +0.92% when stretched, so d ln m/d ln V is 0.47.", "The remaining notes are on the crystal's structure and ground state.", "The crystal has moments on Ru, which has no U, and in our tests on such compounds the gap in r²SCAN+U was typically a third of HSE06's.", "The ground state leaves out spin–orbit coupling, which is strong on Ru, and can change or remove the moments, and with them the order and any gap."]}, "run_times": {"this_property": ["r²SCAN+U relaxation in a fixed cell, 7 runs (20 atoms, 200 k-points, spin-polarised): from 25 s (2 steps) to 56 s (4 steps) on 16 vCPUs (AMD EPYC), summing to 4.5 min.", "r²SCAN+U single point with band energies, 3 runs (20 atoms, 200 k-points, spin-polarised): from 18 s (bands at 58 k-points) to 31 s (bands at 71 k-points) on 16 vCPUs (AMD EPYC), summing to 72 s.", "Together these used 91 vCPU-minutes."]}}